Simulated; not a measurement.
{"formula": "Mn3Sn", "space_group": "Fm-3m", "property": "relaxed structure and formation energy", "method": {"name": "r²SCAN", "program": "dft", "known_error": "On magnetic metals in our tests, it missed measured formation enthalpies by 0.08 eV per atom and volumes by 2% on average. Its competing phases and elements may have used any of our builds. Put on one zero, their energies agreed within 0.13 meV per atom in nine of ten, but about one magnetic run in fifty ended in another state."}, "notes": ["A learned potential took the relaxation's first steps, and DFT finished it. No distortion of lower symmetry was looked for, except any that an order of spins or orbitals brings, so the crystal may be unstable against one.", "The values with spin–orbit coupling rest on a further run, with no atom moved and the spins started along c. All the others leave it out.", "The hull is built from a list of measured and predicted phases of these elements, in the same method. Most of those were relaxed by a learned potential and then loosely by DFT, which in a few left the potential's cell as it was.", "In our tests the cohesive energies of 22 transition metals missed by 0.4 eV per atom on average, and a compound carries its elements' errors in proportion.", "The states at the Fermi level are averaged over about 0.1 eV.", "A label such as Mn1 counts that element's sites, in the structure's order.", "r²SCAN puts grey tin, the reference for Sn, about 0.1 eV per atom too far below white tin, the metal (against the real difference in Mehl et al., arXiv:2010.07168). So a metal's formation energy can be about 0.1 eV too high for each Sn atom, as our fit to measured intermetallics also finds, with a wide scatter. That changes its energy above the hull only where elemental Sn is a competing phase.", "r²SCAN can give a metal moments that are too large, or that the real one lacks, and can choose the wrong order.", "r²SCAN's large moments on Mn made several metals' volumes over 5% too large in our tests."], "caution": "Some of these results are doubtful; see the notes after them.", "structure": {"cell": {"a": 6.394}, "sites": [["Mn", "4a", 0, 0, 0], ["Mn", "8c", 0.25, 0.25, 0.25], ["Sn", "4b", 0.5, 0.5, 0.5]], "relaxed_in": "r²SCAN", "before_relaxation": {"source": "a calculated one from the Alexandria database", "space_group": "Fm-3m", "cell": {"a": 6.037}, "sites": [["Mn", "4a", 0, 0, 0], ["Mn", "8c", 0.25, 0.25, 0.25], ["Sn", "4b", 0.5, 0.5, 0.5]]}}, "values": {"formation_energy_eV_per_atom": -0.017, "energy_above_hull_meV_per_atom": 39, "cohesive_energy_eV_per_atom": 3.25, "band_gap_eV": 0.0, "states_at_fermi_level_per_eV_per_atom": 0.75, "unenhanced_sommerfeld_coefficient_mJ_per_K2_per_mol_of_atoms": 1.76, "density_g_per_cm3": 7.2, "volume_Å3_per_atom": 16.34, "magnetic_order": "ferrimagnetic", "kind_of_order_is_decided_in_this_method": true, "net_moment_μB_per_formula_unit": 3.38, "formation_energy_with_spin_orbit_eV_per_atom": -0.017, "band_gap_with_spin_orbit_eV": 0.0, "states_at_fermi_level_with_spin_orbit_per_eV_per_atom": 0.68, "dimensions_of_bonding": 3, "is_polar": false, "nearest_neighbours_Å": {"Mn–Mn": 2.77, "Mn–Sn": 2.77}, "neighbours": {"Mn1": "8 Mn at 2.77 Å and 6 Sn at 3.20 Å", "Mn2": "4 Sn at 2.77 Å and 10 Mn (4 at 2.77 and 6 at 3.20 Å)", "Sn": "14 Mn (8 at 2.77 and 6 at 3.20 Å)"}, "lowest_mixture_of_other_formulas": [{"formula": "Mn3Sn2", "space_group": "Pnma", "share_of_atoms": 0.625, "formation_energy_eV_per_atom": -0.062, "structure_is_from": "the Materials Project"}, {"formula": "Mn", "share_of_atoms": 0.375}], "energy_above_that_mixture_meV_per_atom": 21}, "measured": ["Measured on Mn3Sn (P63/mmc): Sommerfeld coefficient 8.12 mJ/(K²·mol of atoms) (single crystal, fit over 2-15 K, low-temperature specific heat).", "Measured on Mn3Sn (P63/mmc): band gap 0 eV (a metal, no gap).", "Measured on Mn3Sn (P63/mmc): volume 15.77 Å³/atom (diffraction)."], "notes_on_the_results": {"notes": ["In a separate calculation of its elastic constants at 0 K, a strain lowered the structure's energy, so it came out mechanically unstable. These values are for it undistorted.", "The formation energy is relative to antiferromagnetic δ-Mn (lower in r²SCAN than its usual form) and grey Sn.", "The crystal lies 39 meV per atom above another structure of this formula, one built by analogy with a form of Ni₃Sn, in space group Pm-3m. That structure has a formation energy of −0.056 eV per atom and 16.9 Å³ per atom, and is listed with 4 atoms in its primitive cell. On its own mesh of k-points, that structure's gap is zero in r²SCAN.", "Another structure of this formula, a measured one (COD 1522909) in space group P6_3/mmc, lies 22 meV per atom below the crystal."]}, "run_times": {"relaxation_and_ground_state": ["The learned potential PET-OMat, first guess at the structure, which DFT may not use (4 atoms): 7 s on 4 vCPUs (AMD EPYC).", "r²SCAN single point, 9 runs (spin-polarised): from 7 s (4 atoms, 6×6×6 k-mesh) to 21 s (8 atoms, 432 k-points, light settings) on 4 vCPUs (AMD EPYC), summing to 1.7 min.", "r²SCAN single point (8 atoms, 864 k-points, spin-polarised): 18 s on 16 vCPUs (AMD EPYC).", "r²SCAN relaxation, 2 runs (4 atoms, spin-polarised): 11 s (8×8×8 k-mesh, 4 steps) and 15 s (9×9×9 k-mesh, 9 steps) on 4 vCPUs (AMD EPYC).", "r²SCAN relaxation, 3 runs (spin-polarised): from 8 s (4 atoms, 15×15×15 k-mesh, 4 steps) to 12 s (8 atoms, 256 k-points, 6 steps) on 16 vCPUs (AMD EPYC), summing to 30 s.", "r²SCAN single point with band energies (4 atoms, 15×15×15 k-mesh, bands at 132 k-points, spin-polarised): 19 s on 4 vCPUs (AMD EPYC).", "r²SCAN single point with density of states (4 atoms, 13×13×13 k-mesh, spin-polarised): 13 s on 4 vCPUs (AMD EPYC).", "r²SCAN+SOC single point with density of states (4 atoms, 13×13×13 k-mesh): 76 s on 16 vCPUs (AMD EPYC).", "Together these used 44 vCPU-minutes."]}}